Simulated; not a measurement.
{"formula": "Cr2AmF12", "space_group": "P-1", "property": "band gap", "method": {"name": "HSE06, without phonons or spin–orbit coupling", "program": "our DFT code", "known_error": "We have no test on such magnets, and in our tests on four magnetic dioxides of actinides HSE06 missed the measured gap by 0.3 eV on average."}, "notes": ["The least direct gap is taken within one spin.", "With americium this gap may depend on the code: in our one test, of its diiodide, VASP's was 0.4 eV narrower than our DFT code's.", "HSE06 can hold up moments and open a false gap in a compound that is really a metal, as many with one d electron or a mixed valence are.", "Spin–orbit coupling, which is left out, splits a partly filled f shell, and may change this gap markedly.", "Coordinates of k are in the reciprocal axes of the conventional cell.", "The remaining notes are on the crystal's structure and ground state.", "Nearly all the compounds of Am from which the hull is built are copies of like elements' compounds, so a missing competing phase is likelier than usual.", "A partly filled 5f shell has several states in r²SCAN, and a calculation can end in one that is up to 0.1 eV per atom above the lowest, with another gap and another ranking of the magnetic orders. In our tests against measurement, r²SCAN bound trivalent americium too weakly, by about 0.8 eV for each Am atom, and tetravalent by 0.4. So it can make americium divalent where it really isn't.", "The ground state's moments on americium are the spins alone, without the orbital moments that spin–orbit coupling brings. In trivalent americium, the usual kind, the orbital moment cancels the spin, so americium may really have no moment.", "r²SCAN puts the filled 5f levels of americium too high and the empty ones too low, so the real gap may be much wider than r²SCAN's, as it was by 1.5 to 2 eV in our tests of three dioxides.", "r²SCAN+U+rVV10 can choose the wrong magnetic order, or give one to a crystal that really has none."], "caution": "The crystal's structure or ground state is in some doubt; see the notes after the results.", "values": {"band_gap_eV": 1.85, "gap_type": "indirect", "valence_top_at": "zone-boundary point k = (0, 0.5, 0)", "conduction_bottom_at": "zone-boundary point k = (0.5, 0, 0)", "least_direct_gap_eV": 1.9, "least_direct_gap_at": "zone-boundary point k = (0, 0.5, 0)", "band_gap_with_spin_orbit_eV": null, "sizes_of_the_largest_moments_within_atomic_spheres_μB": {"Am": 4.56, "Cr": 1.54}}, "structure": {"cell": {"a": 4.975, "b": 5.771, "c": 8.242, "alpha": 98.73, "beta": 86.5, "gamma": 123.84}, "sites": [["Cr", "2i", 0.2049, 0.4718, 0.726], ["Am", "1a", 0, 0, 0], ["F", "2i", 0.0651, 0.7302, 0.4356], ["F", "2i", -0.1334, 0.2341, 0.8791], ["F", "2i", 0.0638, 0.7029, 0.7983], ["F", "2i", 0.3076, 0.2273, 0.7607], ["F", "2i", 0.4945, 0.3104, 0.0782], ["F", "2i", 0.5216, 0.6971, 0.6124]], "relaxed_in": "r²SCAN+U+rVV10 (U = 1 eV on Cr)", "starting_structure": "a guess, made by putting other elements into another crystal's structure, with its cell estimated from like compounds, by learned potentials and a fit to DFT's volumes"}, "ground_state": {"method": "r²SCAN+U+rVV10", "program": "our DFT code", "energy_above_hull_meV_per_atom": 45, "band_gap_eV": 0.28, "band_gap_with_spin_orbit_eV": 0.35, "magnetic_order": "ferromagnetic", "kind_of_order_is_decided_in_this_method": false}, "notes_on_the_results": {"notes": ["Both edges belong to the majority spin.", "HSE06 with spin–orbit coupling isn't set up here for magnets. The change that the coupling makes in r²SCAN+U+rVV10 would leave a gap of 1.92 eV, but what it does to this partly filled shell there needn't hold in HSE06.", "The remaining notes are on the crystal's structure and ground state.", "The crystal's relaxation moved far from the starting structure.", "The magnetic order is undecided, since the lowest states are too close to rank with confidence.", "The gap depends on the order: in r²SCAN+U+rVV10 and on the same k-points, another state, with opposed spins and no net moment, has a gap that is 0.08 eV wider."]}, "run_times": {"this_property": ["Our DFT code, HSE06 single point with band energies, 3 runs (15 atoms, 40 k-points, spin-polarised): from 5.1 min (bands at 6 k-points) to 7.9 min (bands at 14 k-points) on 16 vCPUs (Intel Xeon), summing to 19 min.", "Our DFT code, PBEsol+U single point, 4 runs (15 atoms, 18 k-points, spin-polarised): 8 to 10 s each on 4 vCPUs (AMD EPYC), summing to 36 s.", "Our DFT code, PBEsol+U search for the lowest filling of the orbitals (15 atoms, 18 k-points, spin-polarised, light settings): 27 s on 4 vCPUs (AMD EPYC).", "Together these used 5.0 vCPU-hours."]}}